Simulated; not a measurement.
{"formula": "C4H10TeS2Br4", "space_group": "P1", "property": "Bader charges", "method": {"name": "r²SCAN+rVV10, with Bader's analysis of the density", "program": "our DFT code", "known_error": "In our tests on over 100 crystals, our DFT code's and VASP's mean charges of an element differed by 0.01 e in the median, and by about 0.3 e at most, in perchlorates, where our DFT code's match a calculation with all the electrons."}, "notes": ["Sites are numbered by element in the order of the structure's list, and are given only where an element's atoms differ by 0.05 e or more.", "A Bader charge is not an oxidation state: in a salt it's usually smaller, and in an alloy it also counts how the atoms share the space.", "Our own script averages the atoms' charges, and gives any maximum of the density on a bond between two like atoms of a non-metal or metalloid to those atoms.", "The values leave out spin–orbit coupling.", "The remaining notes are on the crystal's structure and ground state.", "In a crystal of molecules, the gap in r²SCAN+rVV10 was typically 35 to 45% narrower than by G₀W₀ in our tests.", "With spin–orbit coupling a gap in r²SCAN+rVV10 is usually too narrow, so it needn't be nearer the real one than the gap without."], "structure": {"cell": {"a": 7.064, "b": 7.54, "c": 7.618, "alpha": 110.96, "beta": 112.87, "gamma": 98.33}, "sites": [["C", "1a", 0, 0, 0], ["C", "1a", 0.1259, 0.9148, 0.8885], ["C", "1a", 0.4201, 0.2791, 0.0008], ["C", "1a", 0.593, 0.7304, 0.6525], ["H", "1a", 0.0339, 0.7623, 0.7596], ["H", "1a", 0.084, 0.1579, 0.1169], ["H", "1a", 0.2734, 0.9076, 1.0039], ["H", "1a", 0.3526, 0.3643, 0.0954], ["H", "1a", 0.4318, 0.7168, 0.5395], ["H", "1a", 0.4874, 0.3692, 0.9412], ["H", "1a", 0.5473, 0.2351, 0.0949], ["H", "1a", 0.5784, 0.6564, 0.7485], ["H", "1a", 0.6769, 0.6647, 0.5661], ["H", "1a", 0.9746, 0.9163, 0.0849], ["Te", "1a", 0.8439, 0.1786, 0.6132], ["S", "1a", 0.2144, 0.0555, 0.7687], ["S", "1a", 0.733, 0.9941, 0.8302], ["Br", "1a", 0.45, 0.2064, 0.485], ["Br", "1a", 0.7028, 0.8249, 0.2659], ["Br", "1a", 0.9909, 0.4003, 0.4543], ["Br", "1a", 0.9936, 0.4983, 0.997]], "relaxed_in": "r²SCAN+rVV10", "starting_structure": "a measured one from the Crystallography Open Database"}, "values": {"mean_charges_e": {"C": -0.14, "H": 0.09, "Te": 1.36, "S": 0.05, "Br": -0.46}, "charges_of_unlike_sites_e": {"C1": -0.11, "C2": -0.11, "C3": -0.16, "C4": -0.16, "Br1": -0.43, "Br2": -0.48, "Br3": -0.47, "Br4": -0.48}, "mean_basin_volumes_Å3": {"C": 9.8, "H": 6.2, "Te": 20.4, "S": 22.1, "Br": 39.5}}, "ground_state": {"method": "r²SCAN+rVV10", "program": "our DFT code", "energy_above_hull_meV_per_atom": 15, "magnetic_order": "none"}, "run_times": {"this_property": ["Our DFT code, r²SCAN+rVV10 single point with Bader charges (21 atoms, 150 k-points): 24 s on 16 vCPUs (AMD EPYC)."]}}